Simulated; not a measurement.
{"series": "Crystals in Im-3 with 12 Al and 1 X in the primitive cell: Hall coefficients", "what_changes": "the element X, and at times its site or the structure's type", "about": "These values are gathered from the members' own records, and the series may have further members that aren't given here. A pair of members is compared in the methods that have both. The methods disagree on it if two put it in opposite orders, each by more than any stated margin, and it's otherwise too close to tell if one is within that margin. Signs are counted likewise. A percentage is null where the mean size is within the margin. Agreement between methods doesn't show that they're right.", "quantities": [{"quantity": "the mean weak-field Hall coefficient at 295 K, for equal mean free paths, in 1e-10 m³/C", "methods_and_checks": ["Plane-wave PAW DFT, on perfect crystals at zero pressure, some of which may really be disordered, or stable only at another pressure or temperature. The main method is r²SCAN. Every method takes the main one's 0 K lattice. The transport is semiclassical, and the scattering isn't calculated: all states are assumed to have equal paths. The mean is a third of the Hall tensor's trace, and is negative for electrons. Our Hall coefficients missed their lab check, which was fixed beforehand for equal paths. In 15 nonmagnetic compounds at room temperature, two of them silicides and none an aluminide, the main method's differed from the measured ones by a median 59%, with one sign wrong, and 5 of 14 elements' signs were wrong too. For equal times the compounds' differed by 57%, with no sign wrong. With the phonons' own scattering they differed by 39%, with no sign wrong, in the 14 that gave a value. Most of the measurements are of films or were read off figures, and three doubtful ones were left out. Other studies of three of our worst misses, which we looked for only afterwards, differ from those used by up to tenfold and lie nearer to ours, so these figures may overstate our errors up to twofold."], "members": [{"member": "MoAl12 (Im-3)", "note": "In HSE06 the program warned of a possible lower state, with a gap or unpaired spins, though true metals can get that warning too. None was searched for. In r²SCAN its bands' parts of the mean Hall coefficient for equal paths nearly cancel, so unequal scattering could change even its sign.", "r²SCAN": -4.98, "PBEsol": -5.1, "LAK": -4.84, "HSE06": -5.97, "r²SCAN with spin–orbit coupling": -5.08}, {"member": "WAl12 (Im-3)", "note": "In HSE06 the program warned of a possible lower state, with a gap or unpaired spins, though true metals can get that warning too. None was searched for.", "r²SCAN": -5.74, "PBEsol": -5.6, "LAK": -5.63, "HSE06": -7.05, "r²SCAN with spin–orbit coupling": -6.48}, {"member": "ReAl12 (Im-3)", "r²SCAN": 9.14, "PBEsol": 8.43, "LAK": 9.36, "HSE06": 9.69, "r²SCAN with spin–orbit coupling": 9.51}], "agreement": {"margin": 0.05, "all methods": {"on_each_member's_sign": {"agree": 3, "disagree": 0}, "on_each_pair's_order": {"agree": 3, "disagree": 0}}, "PBEsol against r²SCAN": {"on_each_member's_sign": {"agree": 3, "disagree": 0}, "on_each_pair's_order": {"agree": 3, "disagree": 0}, "mean_difference": -0.23, "mean_absolute_difference_as_percent_of_the_mean_size": 4.9, "mean_absolute_difference_in_changes_between_members_as_percent_of_their_mean_size": 5.7}, "LAK against r²SCAN": {"on_each_member's_sign": {"agree": 3, "disagree": 0}, "on_each_pair's_order": {"agree": 3, "disagree": 0}, "mean_difference": 0.157, "mean_absolute_difference_as_percent_of_the_mean_size": 2.4, "mean_absolute_difference_in_changes_between_members_as_percent_of_their_mean_size": 0.7}, "HSE06 against r²SCAN": {"on_each_member's_sign": {"agree": 3, "disagree": 0}, "on_each_pair's_order": {"agree": 3, "disagree": 0}, "mean_difference": -0.583, "mean_absolute_difference_as_percent_of_the_mean_size": 14.4, "mean_absolute_difference_in_changes_between_members_as_percent_of_their_mean_size": 12.5}, "r²SCAN with spin–orbit coupling against r²SCAN": {"on_each_member's_sign": {"agree": 3, "disagree": 0}, "on_each_pair's_order": {"agree": 3, "disagree": 0}, "mean_difference": -0.157, "mean_absolute_difference_as_percent_of_the_mean_size": 6.1, "mean_absolute_difference_in_changes_between_members_as_percent_of_their_mean_size": 7.5}}}, {"quantity": "the mean weak-field Hall coefficient at 295 K, for equal relaxation times, in 1e-10 m³/C", "methods_and_checks": ["Plane-wave PAW DFT, on perfect crystals at zero pressure, some of which may really be disordered, or stable only at another pressure or temperature. The main method is r²SCAN. Every method takes the main one's 0 K lattice. The transport is semiclassical, and the scattering isn't calculated: all states are assumed to have equal times. The mean is a third of the Hall tensor's trace, and is negative for electrons. Our Hall coefficients missed their lab check, which was fixed beforehand for equal paths. In 15 nonmagnetic compounds at room temperature, two of them silicides and none an aluminide, the main method's differed from the measured ones by a median 59%, with one sign wrong, and 5 of 14 elements' signs were wrong too. For equal times the compounds' differed by 57%, with no sign wrong. With the phonons' own scattering they differed by 39%, with no sign wrong, in the 14 that gave a value. Most of the measurements are of films or were read off figures, and three doubtful ones were left out. Other studies of three of our worst misses, which we looked for only afterwards, differ from those used by up to tenfold and lie nearer to ours, so these figures may overstate our errors up to twofold."], "members": [{"member": "MoAl12 (Im-3)", "note": "In HSE06 the program warned of a possible lower state, with a gap or unpaired spins, though true metals can get that warning too. None was searched for. In r²SCAN its bands' parts of the mean Hall coefficient for equal paths nearly cancel, so unequal scattering could change even its sign.", "r²SCAN": -5.29, "PBEsol": -5.86, "LAK": -4.88, "HSE06": -5.25, "r²SCAN with spin–orbit coupling": -5.27}, {"member": "WAl12 (Im-3)", "note": "In HSE06 the program warned of a possible lower state, with a gap or unpaired spins, though true metals can get that warning too. None was searched for.", "r²SCAN": -4.87, "PBEsol": -5.68, "LAK": -4.27, "HSE06": -5.4, "r²SCAN with spin–orbit coupling": -4.86}, {"member": "ReAl12 (Im-3)", "r²SCAN": 8.26, "PBEsol": 7.85, "LAK": 8.51, "HSE06": 9.0, "r²SCAN with spin–orbit coupling": 8.5}], "agreement": {"margin": 0.05, "all methods": {"on_each_member's_sign": {"agree": 3, "disagree": 0}, "on_each_pair's_order": {"agree": 2, "disagree": 1}}, "PBEsol against r²SCAN": {"on_each_member's_sign": {"agree": 3, "disagree": 0}, "on_each_pair's_order": {"agree": 3, "disagree": 0}, "mean_difference": -0.597, "mean_absolute_difference_as_percent_of_the_mean_size": 9.7, "mean_absolute_difference_in_changes_between_members_as_percent_of_their_mean_size": 3.0}, "LAK against r²SCAN": {"on_each_member's_sign": {"agree": 3, "disagree": 0}, "on_each_pair's_order": {"agree": 3, "disagree": 0}, "mean_difference": 0.42, "mean_absolute_difference_as_percent_of_the_mean_size": 6.8, "mean_absolute_difference_in_changes_between_members_as_percent_of_their_mean_size": 2.6}, "HSE06 against r²SCAN": {"on_each_member's_sign": {"agree": 3, "disagree": 0}, "on_each_pair's_order": {"agree": 2, "disagree": 1}, "mean_difference": 0.0833, "mean_absolute_difference_as_percent_of_the_mean_size": 7.1, "mean_absolute_difference_in_changes_between_members_as_percent_of_their_mean_size": 9.4}, "r²SCAN with spin–orbit coupling against r²SCAN": {"on_each_member's_sign": {"agree": 3, "disagree": 0}, "on_each_pair's_order": {"agree": 3, "disagree": 0}, "mean_difference": 0.09, "mean_absolute_difference_as_percent_of_the_mean_size": 1.5, "mean_absolute_difference_in_changes_between_members_as_percent_of_their_mean_size": 1.7}}}, {"quantity": "the transverse magnetoresistance at 295 K, in 10 T and for a path of 10 nm, in %", "methods_and_checks": ["Plane-wave PAW DFT, on perfect crystals at zero pressure, some of which may really be disordered, or stable only at another pressure or temperature. The main method is r²SCAN. Every method takes the main one's 0 K lattice. The transport is semiclassical, and the scattering isn't calculated: all states are assumed to have equal paths. It's a mean over three axes at right angles, and has no lab check."], "members": [{"member": "MoAl12 (Im-3)", "note": "In HSE06 the program warned of a possible lower state, with a gap or unpaired spins, though true metals can get that warning too. None was searched for.", "r²SCAN": 4.0, "PBEsol": 4.4, "LAK": 4.0, "HSE06": 4.3, "r²SCAN with spin–orbit coupling": 4.0}, {"member": "WAl12 (Im-3)", "note": "In HSE06 the program warned of a possible lower state, with a gap or unpaired spins, though true metals can get that warning too. None was searched for.", "r²SCAN": 4.3, "PBEsol": 4.6, "LAK": 4.3, "HSE06": 4.4, "r²SCAN with spin–orbit coupling": 3.8}, {"member": "ReAl12 (Im-3)", "r²SCAN": 2.6, "PBEsol": 2.8, "LAK": 2.4, "HSE06": 1.9, "r²SCAN with spin–orbit coupling": 2.3}], "agreement": {"margin": 0.01, "all methods": {"on_each_member's_sign": {"agree": 3, "disagree": 0}, "on_each_pair's_order": {"agree": 2, "disagree": 1}}, "PBEsol against r²SCAN": {"on_each_member's_sign": {"agree": 3, "disagree": 0}, "on_each_pair's_order": {"agree": 3, "disagree": 0}, "mean_difference": 0.3, "mean_absolute_difference_as_percent_of_the_mean_size": 8.3, "mean_absolute_difference_in_changes_between_members_as_percent_of_their_mean_size": 11.8}, "LAK against r²SCAN": {"on_each_member's_sign": {"agree": 3, "disagree": 0}, "on_each_pair's_order": {"agree": 3, "disagree": 0}, "mean_difference": -0.0667, "mean_absolute_difference_as_percent_of_the_mean_size": 1.8, "mean_absolute_difference_in_changes_between_members_as_percent_of_their_mean_size": 11.8}, "HSE06 against r²SCAN": {"on_each_member's_sign": {"agree": 3, "disagree": 0}, "on_each_pair's_order": {"agree": 3, "disagree": 0}, "mean_difference": -0.1, "mean_absolute_difference_as_percent_of_the_mean_size": 10.1, "mean_absolute_difference_in_changes_between_members_as_percent_of_their_mean_size": 58.8}, "r²SCAN with spin–orbit coupling against r²SCAN": {"on_each_member's_sign": {"agree": 3, "disagree": 0}, "on_each_pair's_order": {"agree": 2, "disagree": 1}, "mean_difference": -0.267, "mean_absolute_difference_as_percent_of_the_mean_size": 7.3, "mean_absolute_difference_in_changes_between_members_as_percent_of_their_mean_size": 29.4}}}]}